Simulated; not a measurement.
{"formula": "CaAg2SnF8", "space_group": "P2/m", "property": "Mössbauer parameters", "of": {"nucleus": "119Sn"}, "method": {"name": "r²SCAN", "program": "dft", "known_error": "In our tests its isomer shifts missed 27 measured ones by 0.12 mm/s on average, and its splittings were typically a quarter off, and too large for tin(II)."}, "notes": ["The parameters are for atoms at rest. Velocities are for the γ ray of 23.87 keV. The splitting has the sign of eQVzz, for the excited level's tabulated quadrupole moment Q of −132 mb (Stone, IAEA, INDC(NDS)-0833, 2021).", "The isomer shift is against CaSnO₃ or SnO₂, from the density at the nucleus by a straight line that is fitted to the measured shifts of 27 sites. How well it ranks similar crystals hasn't been tested.", "Spin–orbit coupling is left out, which can move the gradients at and beside Sn. In our tests it moved some heavy elements' by next to nothing, and Bi's in Bi₂Se₃ by over half.", "The remaining notes are on the crystal's structure and ground state.", "r²SCAN puts Cu's and Ag's filled d levels too high, so such a compound's gap is typically 1 to 2 eV too narrow, and can close."], "caution": "The crystal's structure or ground state is in some doubt; see the notes after the results.", "structure": {"cell": {"a": 4.16, "b": 7.267, "c": 5.762, "beta": 96.02}, "sites": [["Ag", "2i", 0, 0.2436, 0], ["Ca", "1g", 0.5, 0, 0.5], ["Sn", "1h", 0.5, 0.5, 0.5], ["F", "2m", 0.0295, 0, 0.2724], ["F", "2n", 0.0888, 0.5, 0.2952], ["F", "4o", 0.4119, 0.2863, 0.7035]], "relaxed_in": "r²SCAN", "starting_structure": "a calculated one from the Alexandria database"}, "values": {"sites": {"Sn": {"isomer_shift_mm_per_s": -0.21, "quadrupole_splitting_mm_per_s": -1.11, "Vzz_1e21_V_per_m2": 13.4, "asymmetry": 0.12, "Vzz_axis": "at 71° to its shortest bond (to F)"}}}, "ground_state": {"method": "r²SCAN", "program": "dft", "energy_above_hull_meV_per_atom": 77, "magnetic_order": "none"}, "notes_on_the_results": {"notes": ["By Löwdin's projections, Sn's valence shell holds 0.73 s and 1.22 p electrons, of which the p orbital along the axis of Vzz holds 0.39 electrons, and the two across it 0.42 each on average. These counts move charge from anions to cations, so they compare only between sites with like neighbours, and to about 0.03 electron. In our tests an imbalance of under 0.2 electron followed the gradient poorly. In a few test crystals an s electron was worth about +3.6 mm/s of shift, and a p electron −0.4.", "The remaining notes are on the crystal's structure and ground state.", "The crystal's relaxation moved far from the starting structure."]}, "run_times": {"this_property": ["r²SCAN single point with electric field gradients (12 atoms, 210 k-points): 14 s on 4 vCPUs (AMD EPYC).", "r²SCAN single point (12 atoms, 210 k-points): 22 s on 4 vCPUs (AMD EPYC).", "Together these used 2.4 vCPU-minutes."]}}